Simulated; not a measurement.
{"formula": "LiLaTe2", "space_group": "Pmmn", "property": "spin–orbit splittings at the band edges", "method": {"name": "r²SCAN with spin–orbit coupling", "program": "dft", "known_error": "In our tests on 11 semiconductors with no atom heavier than tellurium, r²SCAN's split-off energies were typically 5% under the measured ones (in Carrier and Wei, arXiv:cond-mat/0403409), while its gaps are usually too narrow, and its spin splittings have had only one test against measurement (Sakano et al., arXiv:1205.3005)."}, "notes": ["The bands, and so the gap, were made self-consistent with spin–orbit coupling, with no atom moved.", "The crystal has an inversion, which with time reversal keeps every level twofold, so no band's spins are split.", "Coordinates of k are in the reciprocal axes of the conventional cell.", "The remaining notes are on the crystal's structure and ground state.", "Without spin–orbit coupling, a narrow gap in r²SCAN+rVV10 of a compound of Sb, Te, Hg or Tl can be too wide as well as too narrow."], "values": {"r²SCAN_gap_without_the_coupling_eV": 0.98, "r²SCAN_gap_with_the_coupling_eV": 0.93, "valence_top_at": "near k = (0.18, 0, 0)", "conduction_bottom_at": "zone-boundary point k = (0, 0, 0.5)", "valence_spin_splitting_meV": 0, "valence_spin_splitting_coefficient_α_eV_Å": 0, "conduction_spin_splitting_meV": 0, "conduction_spin_splitting_coefficient_α_eV_Å": 0}, "structure": {"origin_choice": 2, "cell": {"a": 4.32, "b": 4.721, "c": 12.139}, "sites": [["Li", "2a", 0.25, 0.25, 0.014], ["La", "2a", 0.25, 0.25, 0.6707], ["Te", "2a", 0.25, 0.25, 0.3978], ["Te", "2b", 0.25, 0.75, 0.1306]], "relaxed_in": "r²SCAN+rVV10", "starting_structure": "a calculated one from the Alexandria database"}, "ground_state": {"method": "r²SCAN+rVV10", "program": "dft", "energy_above_hull_meV_per_atom": 24, "magnetic_order": "none"}, "notes_on_the_results": {"notes": ["Without the coupling, neither edge is a threefold level that lies clear of the other bands, so no split-off energy is given."]}, "run_times": {"this_property": ["r²SCAN single point, 2 runs (8 atoms): 7 s (40 k-points) and 13 s (168 k-points) on 4 vCPUs (Intel Xeon).", "r²SCAN single point with band energies, 3 runs (8 atoms, 40 k-points): from 7 s (bands at 20 k-points) to 21 s (bands at 67 k-points) on 4 vCPUs (Intel Xeon), summing to 36 s.", "r²SCAN+SOC single point with band energies (8 atoms, 40 k-points, with a search for the band edges over many further k-points): 20 s on 16 vCPUs (Intel Xeon).", "Together these used 9.1 vCPU-minutes."]}}